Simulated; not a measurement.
{"formula": "Ba5Mn3O12F", "space_group": "P6_3/m", "property": "relaxed structure and formation energy", "method": {"name": "r²SCAN+U (U = 1.7 eV on Mn)", "program": "dft", "known_error": "On oxides and halides with a U in our tests, it missed measured formation enthalpies by 0.03 eV per atom and volumes by 1% on average. Its competing phases and elements may have used any of our builds. Put on one zero, their energies agreed within 0.13 meV per atom in nine of ten, but about one magnetic run in fifty ended in another state."}, "notes": ["A learned potential took the relaxation's first steps, and DFT finished it. No distortion of lower symmetry was looked for, except any that an order of spins or orbitals brings, so the crystal may be unstable against one.", "The hull is built from a list of measured and predicted phases of these elements, in the same method. Most of those were relaxed by a learned potential and then loosely by DFT, which in a few left the potential's cell as it was.", "The energies of the metals with a U, and of O₂, F₂ and Cl₂, each have a shift that is fitted to measured formation enthalpies.", "In our tests on fluorides of Cr and Co, the method favoured the metal's higher valence by about 0.2 eV per metal atom, which bears on the energy above the hull.", "A label such as Ba1 counts that element's sites, in the structure's order.", "The formation energy is relative to bcc Ba, Mn's fitted energy, O₂'s fitted energy and F₂'s fitted energy.", "In our tests on oxides, the gap in r²SCAN with a U missed measured ones by 0.5 eV on average, and was about as often too wide as too narrow.", "r²SCAN+U can choose the wrong magnetic order, or give one to a crystal that really has none."], "caution": "Some of these results are doubtful; see the notes after them.", "values": {"formation_energy_eV_per_atom": -2.567, "energy_above_hull_meV_per_atom": 15, "band_gap_eV": 2.21, "gap_is_direct": true, "least_direct_gap_eV": 2.21, "density_g_per_cm3": 4.99, "volume_Å3_per_atom": 16.85, "magnetic_order": "ferrimagnetic", "kind_of_order_is_decided_in_this_method": false, "net_moment_μB_per_formula_unit": 2.0, "dimensions_of_bonding": 3, "is_polar": false, "nearest_neighbours_Å": {"Mn–O": 1.69, "Ba–O": 2.66, "Ba–F": 3.07}, "neighbours": {"Ba1": "9 O (3 at 2.70, 3 at 2.75 and 3 at 3.03 Å)", "Ba2": "6 O at 2.66 to 2.86 Å and 2 F at 3.07 Å [2 more O at 3.62 Å]", "Mn": "4 O at 1.69 Å [MnO₄ tetrahedron, angles 105 to 114°]", "O1, O2 and O3": "1 Mn at 1.69 Å and 3 Ba at 2.66 to 3.03 Å", "F": "6 Ba at 3.07 Å"}, "shortest_distances_of_other_pairs_Å": {"Ba–Mn": 3.45, "Ba–Ba": 3.81}, "lowest_mixture_of_other_formulas": [{"formula": "BaMnO3", "space_group": "P6_3/mmc", "share_of_atoms": 0.714, "formation_energy_eV_per_atom": -2.539, "structure_is_from": "the Materials Project"}, {"formula": "BaO2", "space_group": "I4/mmm", "share_of_atoms": 0.214, "formation_energy_eV_per_atom": -2.186, "structure_is_from": "the Materials Project"}, {"formula": "BaF2", "space_group": "Fm-3m", "share_of_atoms": 0.071, "formation_energy_eV_per_atom": -4.197, "structure_is_from": "the Materials Project"}], "energy_above_that_mixture_meV_per_atom": 14}, "structure": {"cell": {"a": 10.307, "c": 7.691}, "sites": [["Ba", "4f", "1/3", "2/3", 0.0026], ["Ba", "6h", 0.2383, 0.012, 0.25], ["Mn", "6h", 0.0281, 0.6261, 0.25], ["O", "6h", 0.1144, 0.5231, 0.25], ["O", "6h", 0.4773, 0.3166, 0.25], ["O", "12i", 0.0897, 0.7414, 0.0761], ["F", "2b", 0, 0, 0]], "relaxed_in": "r²SCAN+U (U = 1.7 eV on Mn)", "before_relaxation": {"source": "a calculated one from the Materials Project", "space_group": "P6_3/m", "cell": {"a": 10.516, "c": 7.781}, "sites": [["Ba", "4f", "1/3", "2/3", 0.0012], ["Ba", "6h", 0.2421, 0.0096, 0.25], ["Mn", "6h", 0.0317, 0.6278, 0.25], ["O", "6h", 0.1191, 0.5266, 0.25], ["O", "6h", 0.4777, 0.3215, 0.25], ["O", "12i", 0.0939, 0.7425, 0.075], ["F", "2b", 0, 0, 0]]}}, "notes_on_the_results": {"notes": ["The lowest orders that were compared lie within 1 meV per magnetic atom of each other, so in this method the crystal would order only below about 10 K, if at all, unless other pairs of spins couple more strongly.", "Through its 9 O, Ba1 shares faces with 2 Ba, edges with 6 Ba and 3 Mn, and corners with 3 Mn. Through its 6 O and 2 F, Ba2 shares edges with 10 Ba and 1 Mn, and corners with 2 Ba and 4 Mn. Through its 4 O, Mn shares edges with 3 Ba, and corners with 6 Ba.", "The crystal lies 15 meV per atom above another structure of this formula, one from the Materials Project in space group P6_3/m too but with its atoms arranged differently. That structure has a formation energy of −2.582 eV per atom and 17.5 Å³ per atom, and is listed with 42 atoms in its primitive cell. On its own mesh of k-points, that structure's gap is 2.1 eV in r²SCAN+U (a full calculation may find another magnetic order, and a gap that differs by about 1 eV).", "The magnetic order is undecided, since the lowest states are too close to rank with confidence.", "Occupations of the d shells' natural orbitals, out of 1 for each spin, with U = 1.7 eV on Mn: Mn, majority 0.99 × 2, 0.49, 0.48 × 2 and minority 0.39 × 3, 0.26 × 2.", "The electrons with a U may settle in several states, and this is the lowest that a search found in this cell.", "The band gap is direct, at a point near k = (0.17, 0, 0). Both edges of the gap belong to the majority spin. The conduction bands are as low at Γ, to within 0.01 eV. Here k is in the reciprocal axes of the conventional cell."]}, "run_times": {"relaxation_and_ground_state": ["The learned potential PET-OMat, first guess at the structure, which DFT may not use (42 atoms): 12 s on 4 vCPUs (AMD EPYC).", "r²SCAN+U single point, 22 runs (spin-polarised): from 13 s (42 atoms, 3×3×3 k-mesh, light settings) to 3.3 min (42 atoms, 80 k-points) on 16 vCPUs, summing to 15 min.", "r²SCAN+U single point (42 atoms, 3×3×3 k-mesh, light settings): 11 s on 4 vCPUs (Intel Xeon).", "r²SCAN+U search for the lowest filling of the orbitals (42 atoms, 2×2×2 k-mesh, spin-polarised, light settings): 3.1 min on 4 vCPUs (Intel Xeon).", "r²SCAN+U search for the lowest filling of the orbitals (42 atoms, 2×2×2 k-mesh, spin-polarised, light settings): 51 s on 16 vCPUs (Intel Xeon).", "r²SCAN+U relaxation (42 atoms, 3×3×3 k-mesh, spin-polarised, 6 steps): 26 s on 16 vCPUs (AMD EPYC).", "r²SCAN+U single point with band energies, 2 runs (42 atoms, 80 k-points, spin-polarised): 1.8 min (bands at 40 k-points) and 2.0 min (bands at 31 k-points) on 16 vCPUs (AMD EPYC).", "Together these used 5.5 vCPU-hours."]}}